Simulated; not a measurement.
{"formula": "Hf3NiGe3", "space_group": "C2/m", "property": "orbital make-up of the electronic states", "method": {"name": "r²SCAN, with Löwdin's projections of the states", "program": "our DFT code", "known_error": "In our tests on 61 crystals, our DFT code and VASP agreed within 0.05 eV on a centre and 1 point on a share nine times in ten, but another choice of orbitals often changes a share by 10 to 60% of itself, and typically moves a centre by 0.1 eV, or by 0.3 for an early metal's d and 0.7 for a metal's p."}, "notes": ["Our DFT code projects the states on free atoms' orbitals, made orthogonal by Löwdin's method, and our own script averages over energy, so counts and shares are approximate.", "A shell's centre is the mean energy of the middle 80% of its filled states, over all its element's atoms, and its marks are the means around their 10% and 90% points. Its count includes its share of the bonds, so a formally empty shell has one too.", "Energies are from the Fermi level, and states are counted down to −12 eV, or −17 for Hf 5d, Ge 4s and Ge 4p. A shell may have gaps between its marks, so its centre is a mean and needn't be a level. Weight in a distant band can pull a mark far out, and the centre too.", "Densities of states are of both spins, and are converged to about 5%, except beside narrow peaks and in dips. Those at the Fermi level are averaged over about 0.1 eV, so beside a steep edge they take in its tail.", "The rest of the states lies in shells that aren't named, such as most elements' outer s, or in no orbital, as between the atoms. Most metals' empty p shells aren't projected on, so their neighbours' counts and shares take in part of that weight.", "These states are calculated without spin–orbit coupling, which would split Hf 5d."], "values": {"filled_shells": {"Hf 5d": {"electrons_per_atom": 3.2, "centre_eV": -2.68, "lower_mark_eV": -7.5, "upper_mark_eV": -0.5}, "Ni 3d": {"electrons_per_atom": 8.9, "centre_eV": -2.53, "lower_mark_eV": -4.0, "upper_mark_eV": -1.2}, "Ge 4s": {"electrons_per_atom": 1.3, "centre_eV": -9.76, "lower_mark_eV": -11.9, "upper_mark_eV": -5.6}, "Ge 4p": {"electrons_per_atom": 3.0, "centre_eV": -3.95, "lower_mark_eV": -7.3, "upper_mark_eV": -1.6}}, "states_at_the_fermi_level_per_eV_per_atom": 0.42, "mean_states_per_eV_per_atom_in_ranges_from_the_fermi_level": {"−1.5 to 0 eV": 0.5, "−0.3 to 0 eV": 0.3, "0 to 0.3 eV": 0.44, "0 to 1.5 eV": 0.41}, "shares_at_the_fermi_level_percent": {"Hf 5d": 68, "Ni 3d": 16, "Ge 4p": 10, "Ge 4s": 1, "the rest": 5}, "states_at_the_fermi_level_per_eV_per_atom_of_its_element": {"Hf 5d": 0.67, "Ni 3d": 0.48, "Ge 4s": 0.008, "Ge 4p": 0.098}}, "structure": {"cell": {"a": 9.875, "b": 3.869, "c": 13.123, "beta": 109.75}, "sites": [["Hf", "4i", 0.019, 0, 0.3788], ["Hf", "4i", 0.1028, 0, 0.9195], ["Hf", "4i", 0.2429, 0, 0.2295], ["Ni", "4i", 0.2645, 0, 0.6115], ["Ge", "4i", 0.3573, 0, 0.4591], ["Ge", "4i", 0.3756, 0, 0.9247], ["Ge", "4i", 0.4777, 0, 0.7648]], "relaxed_in": "r²SCAN", "starting_structure": "a calculated one from the Alexandria database"}, "ground_state": {"method": "r²SCAN", "program": "our DFT code", "energy_above_hull_meV_per_atom": 17, "magnetic_order": "none"}, "notes_on_the_results": {"notes": ["Within 1.5 eV of the Fermi level the density of states, per eV and atom and averaged over about 0.1 eV, is highest (0.87) at the lower end of that range. Within 1.5 eV of the Fermi level it is lowest (0.26) at −0.20 eV."]}, "run_times": {"this_property": ["Our DFT code, r²SCAN single point with density of states (14 atoms, 10×10×10 k-mesh, 18×18×18 k-mesh for the density of states): 4.2 min on 16 vCPUs (AMD EPYC)."]}}